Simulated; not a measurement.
{"formula": "Ag5Au6Sb", "space_group": "Immm", "property": "Bader charges", "method": {"name": "r²SCAN, with Bader's analysis of the density", "program": "our DFT code", "known_error": "In our tests on over 100 crystals, our DFT code's and VASP's mean charges of an element differed by 0.01 e in the median, and by about 0.3 e at most, in perchlorates, where our DFT code's match a calculation with all the electrons."}, "notes": ["A Bader charge is not an oxidation state: in a salt it's usually smaller, and in an alloy it also counts how the atoms share the space.", "Our own script averages the atoms' charges, and gives any maximum of the density on a bond between two like atoms of a non-metal or metalloid to those atoms.", "Electrons between the atoms, as in an electride, count as an atom's unless the density has a maximum there.", "The values leave out spin–orbit coupling."], "structure": {"cell": {"a": 4.179, "b": 8.263, "c": 12.535}, "sites": [["Ag", "2a", 0, 0, 0], ["Ag", "4i", 0, 0, 0.3267], ["Ag", "4j", 0.5, 0, 0.1646], ["Au", "4h", 0, 0.2559, 0.5], ["Au", "8l", 0, 0.2474, 0.1688], ["Sb", "2d", 0.5, 0, 0.5]], "relaxed_in": "r²SCAN", "starting_structure": "a calculated one from the Alexandria database"}, "values": {"mean_charges_e": {"Ag": 0.22, "Au": -0.26, "Sb": 0.46}, "mean_basin_volumes_Å3": {"Ag": 16.0, "Au": 19.4, "Sb": 19.8}}, "ground_state": {"method": "r²SCAN", "program": "our DFT code", "energy_above_hull_meV_per_atom": 47, "magnetic_order": "none"}, "run_times": {"this_property": ["Our DFT code, r²SCAN single point with Bader charges (12 atoms, 400 k-points): 90 s on 4 vCPUs (Intel Xeon)."]}}